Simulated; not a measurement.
{"formula": "Gd3AmZr4O14", "space_group": "R-3m", "property": "relaxed structure and formation energy", "method": {"name": "r²SCAN", "program": "dft", "known_error": "On compounds of Pa to Cm in our tests, with or without rVV10, it missed over 50 measured formation enthalpies by 0.07 to 0.08 eV per atom and 147 volumes by 2.2% on average."}, "notes": ["DFT took every step of the relaxation. No distortion of lower symmetry was looked for, except any that an order of spins or orbitals brings, so the crystal may be unstable against one.", "The values with spin–orbit coupling rest on a further run, with no atom moved and the spins started along c. All the others leave it out. With Pa to Cm we haven't tested the coupling's effect on the formation energy against measurement, and it can differ much between functionals and between programs.", "The hull is built from a list of measured and predicted phases of these elements, in the same method. Most of those were relaxed by a learned potential and then loosely by DFT, which in a few left the potential's cell as it was.", "In our tests the cohesive energies of 22 transition metals missed by 0.4 eV per atom on average, and a compound carries its elements' errors in proportion.", "In our tests the cohesive energies of Th to Cm missed by up to 1 eV per atom.", "The density takes Am's mass number as 243.", "A label such as Zr1 counts that element's sites, in the structure's order.", "Our list of phases has no other structure of this formula, so none was compared.", "Nearly all the compounds of Am from which the hull is built are copies of like elements' compounds, so a missing competing phase is likelier than usual.", "A partly filled 5f shell has several states in r²SCAN, and a calculation can end in one that is up to 0.1 eV per atom above the lowest, with another gap and another ranking of the magnetic orders. In our tests against measurement, r²SCAN bound trivalent americium too weakly, by about 0.8 eV for each Am atom, and tetravalent by 0.4. So it can make americium divalent where it really isn't.", "The moments on americium are the spins alone, without the orbital moment. In trivalent americium, the usual kind, the orbital moment cancels the spin, so americium may really have no moment.", "Americium has no stable isotope, so this crystal is radioactive.", "With spin–orbit coupling a gap in r²SCAN is usually too narrow, so it needn't be nearer the real one than the gap without.", "r²SCAN can choose the wrong magnetic order, or give one to a crystal that really has none."], "caution": "Some of these results are doubtful; see the notes after them.", "values": {"formation_energy_eV_per_atom": -3.695, "energy_above_hull_meV_per_atom": 15, "cohesive_energy_eV_per_atom": 7.19, "band_gap_eV": 0.92, "gap_is_direct": true, "least_direct_gap_eV": 0.92, "density_g_per_cm3": 7.28, "volume_Å3_per_atom": 13.51, "magnetic_order": "ferrimagnetic", "kind_of_order_is_decided_in_this_method": false, "net_moment_μB_per_formula_unit": 15.0, "formation_energy_with_spin_orbit_eV_per_atom": -3.7, "band_gap_with_spin_orbit_eV": 0.81, "dimensions_of_bonding": 3, "is_polar": false, "nearest_neighbours_Å": {"Zr–O": 2.09, "Gd–O": 2.28, "Am–O": 2.33}, "neighbours": {"Gd": "8 O (2 at 2.28, 2 at 2.53 and 4 at 2.55 Å) [distorted GdO₈ cube]", "Am": "8 O (2 at 2.33 and 6 at 2.55 Å) [distorted AmO₈ cube]", "Zr1 and Zr2": "6 O at 2.09 Å [ZrO₆ octahedron, angles 81 to 99°]", "O1": "3 Gd at 2.28 Å and 1 Am at 2.33 Å", "O2": "2 Zr at 2.09 Å (128° apart) and 2 Gd at 2.55 Å", "O3": "2 Zr at 2.09 Å (127° apart), 1 Gd at 2.53 Å and 1 Am at 2.55 Å"}, "shortest_distances_of_other_pairs_Å": {"Gd–Gd": 3.75, "Gd–Am": 3.75, "Gd–Zr": 3.75, "Am–Zr": 3.75, "Zr–Zr": 3.75}, "lowest_mixture_of_other_formulas": [{"formula": "Gd4Zr3O12", "space_group": "P-1", "share_of_atoms": 0.648, "formation_energy_eV_per_atom": -3.768, "structure_is_by_analogy": true}, {"formula": "Am2Zr2O7", "space_group": "Fd-3m", "share_of_atoms": 0.25, "formation_energy_eV_per_atom": -3.545, "structure_is_by_analogy": true}, {"formula": "ZrO2", "space_group": "P2_1/c", "share_of_atoms": 0.102, "formation_energy_eV_per_atom": -3.742, "structure_is_from": "the Materials Project"}], "energy_above_that_mixture_meV_per_atom": 15}, "structure": {"cell": {"a": 7.492, "c": 18.351}, "sites": [["Gd", "9d", 0.5, 0, 0.5], ["Am", "3a", 0, 0, 0], ["Zr", "3b", 0, 0, 0.5], ["Zr", "9e", 0.5, 0, 0], ["O", "6c", 0, 0, 0.1269], ["O", "18h", 0.1413, 0.8587, 0.4456], ["O", "18h", 0.1411, 0.8589, 0.6965]], "relaxed_in": "r²SCAN", "before_relaxation": {"source": "a guess, made by putting other elements into another crystal's structure, with its cell estimated from like compounds, by learned potentials and a fit to DFT's volumes", "space_group": "R-3m", "cell": {"a": 7.529, "c": 18.46}, "sites": [["Gd", "9d", 0.5, 0, 0.5], ["Am", "3a", 0, 0, 0], ["Zr", "3b", 0, 0, 0.5], ["Zr", "9e", 0.5, 0, 0], ["O", "6c", 0, 0, 0.1277], ["O", "18h", 0.141, 0.859, 0.4455], ["O", "18h", 0.1408, 0.8592, 0.6962]]}}, "notes_on_the_results": {"notes": ["Through its 8 O, Gd shares edges with 4 Gd, 2 Am and 6 Zr. Through its 8 O, Am shares edges with 6 Gd and 6 Zr. Through its 6 O, Zr1 shares edges with 6 Gd, and corners with 6 Zr (Zr–O–Zr 128°). Through its 6 O, Zr2 shares edges with 4 Gd and 2 Am, and corners with 6 Zr (Zr–O–Zr 127 to 128°).", "The formation energy is relative to ferromagnetic hcp Gd, distorted double hcp Am (antiferromagnetic in r²SCAN, unlike the real metal), ω-Zr (lower in r²SCAN than its usual form) and O₂ molecules.", "The relaxed crystal is itself among the listed phases, one built by analogy with a form of La₃NdZr₄O₁₄.", "The magnetic order is undecided, since the lowest states are too close to rank with confidence.", "The gap depends on the order: in r²SCAN and on the same k-points, another state, with opposed spins and no net moment, has a gap that is 0.05 eV wider.", "The band gap is direct, at Γ. Both edges of the gap belong to the minority spin. r²SCAN puts the filled 5f levels of americium too high and the empty ones too low, so the real gap may be much wider than r²SCAN's, as it was by 1.5 to 2 eV in our tests of three dioxides."]}, "run_times": {"relaxation_and_ground_state": ["r²SCAN single point, 3 runs (22 atoms, spin-polarised): from 42 s (3×3×3 k-mesh) to 54 s (4×4×4 k-mesh, light settings) on 4 vCPUs (Intel Xeon), summing to 2.4 min.", "r²SCAN single point, 12 runs (spin-polarised): from 24 s (44 atoms, 32 k-points, light settings) to 3.4 min (44 atoms, 64 k-points) on 16 vCPUs, summing to 10 min.", "r²SCAN relaxation (22 atoms, 4×4×4 k-mesh, spin-polarised, 6 steps): 2.0 min on 16 vCPUs (Intel Xeon).", "r²SCAN single point with band energies, 3 runs (22 atoms, spin-polarised): from 20 s (50 k-points, bands at 12 k-points) to 41 s (128 k-points, bands at 3 k-points) on 16 vCPUs, summing to 92 s.", "r²SCAN+SOC single point with band energies, 2 runs (22 atoms, 50 k-points): 2.9 min (bands at 12 k-points) and 9.2 min (with a search for the band edges over many further k-points) on 16 vCPUs (Intel Xeon).", "Together these used 7.1 vCPU-hours."]}}